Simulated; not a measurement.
{"formula": "Y3MgAgAu2Ga2", "space_group": "Amm2", "property": "relaxed structure and formation energy", "method": {"name": "r²SCAN", "program": "our DFT code", "known_error": "On alloys and other crystals with few anions or none in our tests, it missed measured formation enthalpies by 0.05 eV per atom and volumes by 1.5% on average. Its competing phases and elements may have used any of our builds. Put on one zero, their energies agreed within 0.13 meV per atom in nine of ten, but about one magnetic run in fifty ended in another state."}, "notes": ["A learned potential took the relaxation's first steps, and DFT finished it. No distortion of lower symmetry was looked for, except any that an order of spins or orbitals brings, so the crystal may be unstable against one.", "The values with spin–orbit coupling rest on a further run, with no atom moved. All the others leave it out. In our tests on six compounds, our DFT code and VASP differed by 0.01 eV per atom on average in the coupling's effect on the formation energy.", "The hull is built from a list of measured and predicted phases of these elements, in the same method. Most of those were relaxed by a learned potential and then loosely by DFT, which in a few left the potential's cell as it was.", "In our tests the cohesive energies of 22 transition metals missed by 0.4 eV per atom on average, and a compound carries its elements' errors in proportion.", "The states at the Fermi level are averaged over about 0.1 eV.", "A label such as Y1 counts that element's sites, in the structure's order.", "Our list of phases has no other structure of this formula, so none was compared."], "values": {"formation_energy_eV_per_atom": -0.703, "energy_above_hull_meV_per_atom": 41, "cohesive_energy_eV_per_atom": 3.98, "band_gap_eV": 0.0, "states_at_fermi_level_per_eV_per_atom": 0.5, "unenhanced_sommerfeld_coefficient_mJ_per_K2_per_mol_of_atoms": 1.17, "density_g_per_cm3": 8.04, "volume_Å3_per_atom": 21.38, "magnetic_order": "none", "formation_energy_with_spin_orbit_eV_per_atom": -0.724, "band_gap_with_spin_orbit_eV": 0.0, "states_at_fermi_level_with_spin_orbit_per_eV_per_atom": 0.52, "dimensions_of_bonding": 3, "is_polar": true, "nearest_neighbours_Å": {"Ag–Ga": 2.72, "Mg–Ag": 2.73, "Au–Ga": 2.85, "Y–Ag": 2.98, "Y–Au": 2.99}, "neighbours": {"Y1": "1 Ag at 2.98 Å, 4 Au at 2.99 Å, 2 Mg at 3.28 Å and 4 Ga at 3.35 Å", "Y2": "4 Au (2 at 2.99 and 2 at 3.01 Å), 4 Ga (2 at 3.16 and 2 at 3.31 Å), 1 Ag at 3.18 Å and 2 Mg at 3.39 Å", "Mg": "2 Ag at 2.73 Å, 2 Au at 2.86 Å, 2 Ga at 3.24 Å and 6 Y (2 at 3.28 and 4 at 3.39 Å)", "Ag": "4 Ga at 2.72 Å, 2 Mg at 2.73 Å and 3 Y (1 at 2.98 and 2 at 3.18 Å)", "Au": "2 Ga at 2.85 and 2.90 Å, 1 Mg at 2.86 Å and 6 Y (4 at 2.99 and 2 at 3.01 Å)", "Ga": "2 Ag at 2.72 Å, 2 Au at 2.85 and 2.90 Å, 6 Y (2 at 3.16, 2 at 3.31 and 2 at 3.35 Å) and 1 Mg at 3.24 Å"}, "shortest_distances_of_other_pairs_Å": {"Ga–Ga": 3.38, "Y–Y": 3.88, "Mg–Mg": 3.91, "Ag–Ag": 3.91, "Au–Au": 3.91}, "lowest_mixture_of_other_formulas": [{"formula": "YAgGa", "space_group": "Imm2", "share_of_atoms": 0.333, "formation_energy_eV_per_atom": -0.573, "structure_is_by_analogy": true}, {"formula": "YAuGa", "space_group": "Imm2", "share_of_atoms": 0.333, "formation_energy_eV_per_atom": -0.921, "structure_is_by_analogy": true}, {"formula": "YMgAu", "space_group": "P-62m", "share_of_atoms": 0.333, "formation_energy_eV_per_atom": -0.738, "structure_is_from": "the Materials Project"}], "energy_above_that_mixture_meV_per_atom": 41}, "structure": {"cell": {"a": 3.908, "b": 13.086, "c": 7.526}, "sites": [["Y", "2a", 0, 0, 0], ["Y", "4d", 0, 0.2099, 0.392], ["Mg", "2b", 0.5, 0, 0.3504], ["Ag", "2a", 0, 0, 0.6046], ["Au", "4e", 0.5, 0.1639, 0.0986], ["Ga", "4e", 0.5, 0.1293, 0.7177]], "relaxed_in": "r²SCAN", "before_relaxation": {"source": "a calculated one from the Open Quantum Materials Database", "space_group": "Amm2", "cell": {"a": 3.931, "b": 13.165, "c": 7.584}, "sites": [["Y", "2a", 0, 0, 0], ["Y", "4d", 0, 0.2095, 0.3945], ["Mg", "2b", 0.5, 0, 0.3491], ["Ag", "2a", 0, 0, 0.6033], ["Au", "4e", 0.5, 0.1636, 0.1012], ["Ga", "4e", 0.5, 0.1298, 0.72]]}}, "notes_on_the_results": {"notes": ["The formation energy is relative to hcp Y (ferromagnetic in r²SCAN, unlike the real metal; the moments lower that metal by about 40 meV per Y atom), hcp Mg, fcc Ag, fcc Au and α-Ga.", "No lower state came from starting with parallel or opposed spins."]}, "run_times": {"relaxation_and_ground_state": ["The learned potential PET-MAD, first guess at the structure, which DFT may not use (9 atoms): 12 s on 4 vCPUs (AMD EPYC).", "Our DFT code, r²SCAN single point, 8 runs (9 atoms): from 12 s (192 k-points, light settings) to 32 s (480 k-points) on 4 vCPUs (AMD EPYC), summing to 2.8 min.", "Our DFT code, r²SCAN single point, 5 runs (spin-polarised, light settings): from 10 s (9 atoms, 168 k-points) to 22 s (18 atoms, 96 k-points) on 16 vCPUs (AMD EPYC), summing to 86 s.", "Our DFT code, r²SCAN relaxation (9 atoms, 180 k-points, 7 steps): 18 s on 16 vCPUs (AMD EPYC).", "Our DFT code, r²SCAN single point with band energies (9 atoms, 240 k-points, bands at 202 k-points): 14 s on 16 vCPUs (AMD EPYC).", "Our DFT code, r²SCAN single point with density of states (9 atoms, 128 k-points, 1,024-point k-mesh for the density of states): 13 s on 16 vCPUs (AMD EPYC).", "Our DFT code, r²SCAN+SOC single point with density of states (9 atoms, 128 k-points, 1,024-point k-mesh for the density of states): 47 s on 16 vCPUs (AMD EPYC).", "Together these used 59 vCPU-minutes."]}}